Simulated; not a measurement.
{"material": "amorphous Hf₀.₆Ti₀.₄O₁.₄₅N₀.₃₆ on GaN", "family": "amorphous insulators on GaN and silicon carbide", "design": {"channel": "GaN", "host": "Hf", "guest": "Ti", "share": 0.4, "nitrogen": 0.2}, "what": "one cell of amorphous Hf₀.₆Ti₀.₄O₁.₄₅N₀.₃₆", "formula": "Hf22Ti15N14O53", "method": "Quenched from the melt with the learned potential PET-MAD, which also gave the vibrations, and relaxed with its cell in r²SCAN (our DFT code). The gap with vibrations is from one snapshot, so its difference from the gap at rest is noisy. A gap is at Γ. It passes over one filled level for every 20 anions, and up to as many empty ones that are spread over fewer than ten atoms. The optical permittivity is from r²SCAN in VASP.", "check_against_measurements": {"summary": "Barriers for holes were compared with 18 photoemission values from three groups, mostly of simple oxides on GaN. A change of insulator within one group's values was 0.63 eV off, against 1.03 eV for predicting no change, but among the metal oxides alone it was hardly better than predicting no change. Barriers for electrons failed the same check (1.6 eV off, no better than no change), and oxynitrides, the interface's own dipole and the other properties are unchecked.", "properties": {"barrier for holes": {"bar": "missed, with an error in a change of 0.63 eV, where 0.5 was allowed and predicting no change gives 1.03", "least_change_taken_as_resolved": "0.65 eV"}}, "failed": {"barrier for electrons": "an error in a change of 1.63 eV, against a bar of 0.50 and 1.60 for predicting no change"}}, "known_limit": "Against 12 measured cases on GaN and SiC, ten of this method's conduction edges were within about 0.8 eV, as often high as low. MgO's was about 3 eV too low, and that of an oxide of Al and Ti 1.5 eV too high. So a change in the barrier for electrons between insulators was no better than predicting none.", "caveats": ["By our own rule, a cell is partly crystallised if its cations' strongest Bragg peak is over half a perfect crystal's. Glassy ones have 0.15 to 0.4 of it, and some lie between.", "The hybrid's gaps of these glasses can miss those of real films by about 2 eV either way. Silica's is 9.9 eV against a measured 8.9 (Afanas'ev and Stesmans, 2000), and MgO's barriers on GaN are 2.3 eV for holes and 0.1 for electrons, against a measured 1.2 and 2.8 (Supardan and colleagues, 2019)."], "quench_ps": 14.4, "partly_crystallised": false, "density_g_cm3": 7.36, "optical_permittivity_zz": 5.322, "gap_ev": {"r2scan": 2.773, "hse06": 3.735, "dielectric_dependent_pbe0": 3.961, "dielectric_dependent_pbe0_with_vibrations": 3.826}, "cations": {"Hf": {"anions_around": 6.5, "median_bond_angstrom": 2.138}, "Ti": {"anions_around": 5.733, "median_bond_angstrom": 1.968}}, "largest_force_left_ev_angstrom": 0.06, "structure_from_learned_potential": {"lattice_angstrom": [[10.86, 0.0, 0.0], [0.0, 10.86, 0.0], [0.0, 0.0, 10.86]], "sites_fractional": [["N", 0.7764, 0.81, 0.0268], ["O", 0.2865, 0.0835, 0.3253], ["Hf", 0.8633, 0.7238, 0.1738], ["O", 0.3028, 0.9504, 0.1198], ["Hf", 0.8466, 0.9621, 0.3687], ["Ti", 0.9307, 0.4265, 0.6627], ["O", 0.0611, 0.7646, 0.553], ["O", 0.7178, 0.8427, 0.2669], ["Ti", 0.3826, 0.3821, 0.7183], ["O", 0.897, 0.2424, 0.5766], ["O", 0.8885, 0.0207, 0.7139], ["O", 0.9486, 0.1466, 0.3412], ["Ti", 0.8829, 0.3099, 0.4079], ["O", 0.209, 0.096, 0.9599], ["O", 0.9635, 0.8284, 0.3056], ["Hf", 0.3795, 0.1188, 0.0607], ["Hf", 0.5815, 0.7003, 0.3008], ["N", 0.2016, 0.8905, 0.414], ["Ti", 0.1121, 0.42, 0.9238], ["O", 0.6089, 0.077, 0.6862], ["Hf", 0.9923, 0.4468, 0.1771], ["O", 0.884, 0.5618, 0.0594], ["Hf", 0.8943, 0.625, 0.8773], ["Hf", 0.4488, 0.6587, 0.5659], ["O", 0.9594, 0.44, 0.8399], ["Ti", 0.209, 0.8613, 0.59], ["O", 0.7194, 0.0562, 0.4735], ["O", 0.5454, 0.2944, 0.268], ["Ti", 0.5884, 0.7387, 0.8122], ["O", 0.0228, 0.7842, 0.0577], ["O", 0.8758, 0.5905, 0.6825], ["Ti", 0.6377, 0.4657, 0.7562], ["O", 0.7614, 0.3559, 0.7246], ["Hf", 0.3663, 0.902, 0.3002], ["O", 0.9856, 0.99, 0.4986], ["O", 0.886, 0.4698, 0.4942], ["Ti", 0.1182, 0.0515, 0.372], ["Hf", 0.3487, 0.1266, 0.5027], ["O", 0.0352, 0.6256, 0.2275], ["O", 0.4066, 0.7388, 0.3998], ["O", 0.2263, 0.7562, 0.2103], ["Hf", 0.8357, 0.9294, 0.894], ["Hf", 0.7786, 0.6301, 0.5093], ["N", 0.5214, 0.0432, 0.1684], ["Hf", 0.6411, 0.9082, 0.5806], ["O", 0.3308, 0.9882, 0.6305], ["N", 0.3618, 0.4822, 0.5678], ["Hf", 0.2532, 0.0934, 0.776], ["N", 0.6918, 0.8677, 0.7674], ["O", 0.0964, 0.6054, 0.8995], ["N", 0.7677, 0.0679, 0.2116], ["N", 0.7145, 0.3161, 0.4254], ["Ti", 0.3769, 0.7962, 0.033], ["Hf", 0.4266, 0.4502, 0.0081], ["O", 0.0513, 0.3794, 0.3415], ["O", 0.6157, 0.74, 0.4757], ["N", 0.329, 0.2322, 0.6732], ["O", 0.0909, 0.4164, 0.6249], ["O", 0.5529, 0.3533, 0.6362], ["Ti", 0.1528, 0.666, 0.0798], ["O", 0.4258, 0.0843, 0.8843], ["O", 0.1791, 0.5971, 0.4176], ["O", 0.1169, 0.9607, 0.6986], ["Ti", 0.9462, 0.8598, 0.6341], ["Hf", 0.6916, 0.2231, 0.5964], ["N", 0.6876, 0.0408, 0.9542], ["O", 0.5221, 0.1925, 0.4869], ["O", 0.9585, 0.0341, 0.9954], ["O", 0.5189, 0.3894, 0.8575], ["O", 0.4905, 0.9804, 0.4213], ["Hf", 0.6016, 0.1259, 0.3192], ["N", 0.8136, 0.8236, 0.5317], ["Hf", 0.1267, 0.9447, 0.0356], ["Hf", 0.6744, 0.4318, 0.2436], ["O", 0.6998, 0.6005, 0.8534], ["Hf", 0.2723, 0.644, 0.8309], ["N", 0.7591, 0.6019, 0.3031], ["Hf", 0.4862, 0.3762, 0.4523], ["O", 0.8408, 0.3351, 0.2171], ["O", 0.5037, 0.8093, 0.6663], ["O", 0.5777, 0.4949, 0.1031], ["Ti", 0.6694, 0.9552, 0.1164], ["O", 0.2813, 0.7224, 0.6545], ["O", 0.6318, 0.5703, 0.6122], ["Ti", 0.1162, 0.7347, 0.3546], ["O", 0.5043, 0.8403, 0.9218], ["O", 0.0807, 0.0435, 0.1946], ["O", 0.0182, 0.3006, 0.0557], ["N", 0.2679, 0.44, 0.8521], ["O", 0.4854, 0.798, 0.1784], ["O", 0.3208, 0.3064, 0.4095], ["N", 0.2324, 0.8122, 0.9335], ["Hf", 0.1902, 0.4254, 0.4732], ["O", 0.0899, 0.1908, 0.7594], ["O", 0.3645, 0.2973, 0.0774], ["Hf", 0.934, 0.1527, 0.1432], ["O", 0.1498, 0.1515, 0.5094], ["O", 0.4588, 0.6091, 0.7754], ["N", 0.3433, 0.627, 0.0179], ["Ti", 0.5766, 0.0021, 0.8407], ["O", 0.534, 0.5248, 0.3555], ["O", 0.9364, 0.7929, 0.8011], ["Ti", 0.0096, 0.1171, 0.6386], ["O", 0.1528, 0.4839, 0.0829]]}, "structure_after_r2scan": {"lattice_angstrom": [[11.002, 0.18, 0.041], [0.18, 10.861, 0.063], [0.041, 0.063, 10.745]], "sites_fractional": [["N", 0.778, 0.8162, 0.031], ["O", 0.2827, 0.0864, 0.3204], ["Hf", 0.8655, 0.7253, 0.175], ["O", 0.3018, 0.9468, 0.1192], ["Hf", 0.8479, 0.9641, 0.3685], ["Ti", 0.9286, 0.422, 0.6634], ["O", 0.0659, 0.7641, 0.5504], ["O", 0.7176, 0.8468, 0.27], ["Ti", 0.3839, 0.3783, 0.7185], ["O", 0.8953, 0.2403, 0.5777], ["O", 0.8871, 0.0195, 0.7126], ["O", 0.9465, 0.1473, 0.3394], ["Ti", 0.8817, 0.3071, 0.4076], ["O", 0.2067, 0.0964, 0.9604], ["O", 0.9619, 0.8249, 0.3077], ["Hf", 0.3744, 0.1159, 0.0619], ["Hf", 0.5874, 0.7055, 0.3025], ["N", 0.2011, 0.8917, 0.4094], ["Ti", 0.1156, 0.4223, 0.9231], ["O", 0.6074, 0.0776, 0.6865], ["Hf", 0.9947, 0.4463, 0.1792], ["O", 0.8896, 0.5657, 0.059], ["Hf", 0.8935, 0.6229, 0.8744], ["Hf", 0.4531, 0.6581, 0.5673], ["O", 0.9608, 0.4403, 0.8402], ["Ti", 0.2102, 0.8637, 0.5881], ["O", 0.7159, 0.0539, 0.4718], ["O", 0.545, 0.2997, 0.267], ["Ti", 0.5867, 0.739, 0.8144], ["O", 0.0245, 0.7865, 0.0575], ["O", 0.8768, 0.5904, 0.6796], ["Ti", 0.6346, 0.4651, 0.7608], ["O", 0.7593, 0.3548, 0.7276], ["Hf", 0.3668, 0.9037, 0.3012], ["O", 0.9863, 0.989, 0.4972], ["O", 0.8792, 0.4661, 0.4944], ["Ti", 0.1186, 0.054, 0.3702], ["Hf", 0.3503, 0.1293, 0.4986], ["O", 0.0382, 0.6241, 0.229], ["O", 0.4098, 0.7439, 0.4039], ["O", 0.2246, 0.7538, 0.2082], ["Hf", 0.8366, 0.9317, 0.8929], ["Hf", 0.7791, 0.6302, 0.5117], ["N", 0.5209, 0.0436, 0.1681], ["Hf", 0.6423, 0.908, 0.5836], ["O", 0.3275, 0.9891, 0.6258], ["N", 0.3611, 0.4834, 0.5702], ["Hf", 0.252, 0.0928, 0.775], ["N", 0.6901, 0.8652, 0.7702], ["O", 0.0981, 0.6055, 0.8978], ["N", 0.7676, 0.0707, 0.2096], ["N", 0.7149, 0.312, 0.4234], ["Ti", 0.3747, 0.7915, 0.0357], ["Hf", 0.4268, 0.4461, 0.0111], ["O", 0.0508, 0.3792, 0.3465], ["O", 0.6193, 0.7429, 0.4776], ["N", 0.3279, 0.2319, 0.6719], ["O", 0.0865, 0.4135, 0.6241], ["O", 0.5534, 0.355, 0.6356], ["Ti", 0.1516, 0.664, 0.0825], ["O", 0.4224, 0.0837, 0.8841], ["O", 0.1821, 0.595, 0.416], ["O", 0.117, 0.959, 0.6999], ["Ti", 0.9477, 0.8576, 0.6312], ["Hf", 0.6899, 0.2231, 0.5981], ["N", 0.6869, 0.0447, 0.9504], ["O", 0.5216, 0.1952, 0.4873], ["O", 0.958, 0.0353, 0.9917], ["O", 0.5189, 0.3842, 0.8596], ["O", 0.4853, 0.9866, 0.4197], ["Hf", 0.6003, 0.1294, 0.3176], ["N", 0.8157, 0.8238, 0.533], ["Hf", 0.127, 0.9439, 0.0343], ["Hf", 0.6754, 0.4329, 0.2433], ["O", 0.7021, 0.5982, 0.8539], ["Hf", 0.2722, 0.6445, 0.8305], ["N", 0.7597, 0.6017, 0.2992], ["Hf", 0.4838, 0.3785, 0.4506], ["O", 0.843, 0.3393, 0.215], ["O", 0.5055, 0.808, 0.667], ["O", 0.5781, 0.4901, 0.0996], ["Ti", 0.672, 0.9589, 0.1161], ["O", 0.2856, 0.7252, 0.654], ["O", 0.6336, 0.5702, 0.6145], ["Ti", 0.1159, 0.7353, 0.3559], ["O", 0.5046, 0.8393, 0.9274], ["O", 0.0766, 0.0413, 0.1939], ["O", 0.0213, 0.3007, 0.0573], ["N", 0.2702, 0.4389, 0.8523], ["O", 0.4835, 0.7959, 0.1788], ["O", 0.3219, 0.3083, 0.4071], ["N", 0.2349, 0.8137, 0.9288], ["Hf", 0.1895, 0.4237, 0.4742], ["O", 0.0883, 0.1885, 0.7574], ["O", 0.3639, 0.2945, 0.079], ["Hf", 0.9325, 0.1549, 0.139], ["O", 0.1476, 0.1518, 0.5084], ["O", 0.4616, 0.6083, 0.7793], ["N", 0.3391, 0.6232, 0.0196], ["Ti", 0.5749, 0.0026, 0.8426], ["O", 0.5398, 0.5296, 0.3611], ["O", 0.9338, 0.7907, 0.7996], ["Ti", 0.0098, 0.1135, 0.6388], ["O", 0.1526, 0.4815, 0.0834]]}, "run_times": ["r²SCAN and HSE06 on the channel's crystal in our DFT code (4 atoms): 11 s on 16 vCPUs (Intel Xeon).", "melt, quench and vibrations of the glass with PET-MAD, 6 runs (104 atoms): 2,170 to 2,314 s each on 4 vCPUs (AMD EPYC).", "r²SCAN relaxation of the glass in our DFT code, 6 runs (104 atoms): 270 to 651 s each on 16 vCPUs (AMD EPYC, Intel Xeon).", "levels of the glass in our DFT code, once with HSE06 and twice with dielectric-dependent PBE0, 6 runs (104 atoms): 491 to 787 s each on 16 vCPUs (AMD EPYC).", "melt and quench of the insulator on the channel with PET-MAD, 10 runs (289 atoms): 822 to 1,958 s each on 16 vCPUs (AMD EPYC, Intel Xeon).", "r²SCAN relaxation of the stack in our DFT code, 10 runs (379 atoms): 500 to 854 s each on 16 vCPUs (AMD EPYC, Intel Xeon)."]}